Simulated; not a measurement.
{"formula": "YSnBr5", "space_group": "P2_1/m", "property": "orbital make-up of the electronic states", "method": {"name": "r²SCAN+rVV10, with Löwdin's projections of the states", "program": "our DFT code", "known_error": "In our tests on 61 crystals, our DFT code and VASP agreed within 0.05 eV on a centre and 1 point on a share nine times in ten, but another choice of orbitals often changes a share by 10 to 60% of itself, and typically moves a centre by 0.1 eV, or by 0.3 for an early metal's d and 0.7 for a metal's p."}, "notes": ["Our DFT code projects the states on free atoms' orbitals, made orthogonal by Löwdin's method, and our own script averages over energy, so counts and shares are approximate.", "A shell's centre is the mean energy of the middle 80% of its filled states, over all its element's atoms, and its marks are the means around their 10% and 90% points. Its count includes its share of the bonds, so a formally empty shell has one too.", "Energies are from the valence-band top, and states are counted down to −17 eV. A shell may have gaps between its marks, so its centre is a mean and needn't be a level. Weight in a distant band can pull a mark far out, and the centre too.", "The shares of the highest filled and the lowest empty state are means over any states that are degenerate with them. Those within 0.3 eV can differ, since a flatter band nearby can outweigh that state.", "The rest of the states lies in shells that aren't named, such as most elements' outer s, or in no orbital, as between the atoms. Most metals' empty p shells aren't projected on, so their neighbours' counts and shares take in part of that weight.", "The d shell of Y is wide enough to take in part of the neighbours' states, so its weight in the filled states can be too high.", "These states are calculated without spin–orbit coupling, which would split Br 4p and Sn 5p.", "The remaining notes are on the crystal's structure and ground state.", "The gap of a halide in r²SCAN+rVV10 is typically 25 to 35% too narrow, by our tests."], "values": {"filled_shells": {"Y 4d": {"electrons_per_atom": 1.7, "centre_eV": null, "lower_mark_eV": null, "upper_mark_eV": -1.4}, "Sn 5s": {"electrons_per_atom": 2.0, "centre_eV": -4.67, "lower_mark_eV": -6.6, "upper_mark_eV": -0.2}, "Sn 5p": {"electrons_per_atom": 1.4, "centre_eV": null, "lower_mark_eV": null, "upper_mark_eV": -1.6}, "Br 4p": {"electrons_per_atom": 5.3, "centre_eV": -2.13, "lower_mark_eV": -3.6, "upper_mark_eV": -0.7}}, "shares_within_0.3_eV_of_the_valence_band_top_percent": {"Br 4p": 71, "Sn 5s": 25, "Y 4d": 2, "Sn 5p": 2, "the rest": 1}, "shares_within_0.3_eV_of_the_conduction_band_bottom_percent": {"Y 4d": 56, "Sn 5p": 22, "Br 4p": 14, "the rest": 7}, "shares_of_the_highest_filled_state_percent": {"Br 4p": 69, "Sn 5s": 27, "Sn 5p": 2, "Y 4d": 2, "the rest": 1}, "shares_of_the_lowest_empty_state_percent": {"Y 4d": 41, "Sn 5p": 37, "Br 4p": 14, "the rest": 8}}, "structure": {"cell": {"a": 7.771, "b": 4.217, "c": 13.329, "beta": 89.47}, "sites": [["Y", "2e", 0.0842, 0.25, 0.1494], ["Sn", "2e", 0.5822, 0.25, 0.6397], ["Br", "2e", 0.132, 0.25, 0.7867], ["Br", "2e", 0.1369, 0.25, 0.3667], ["Br", "2e", 0.4374, 0.25, 0.17], ["Br", "2e", 0.6633, 0.25, 0.4296], ["Br", "2e", 0.8125, 0.25, 0.99]], "relaxed_in": "r²SCAN+rVV10", "starting_structure": "a calculated one from the Alexandria database"}, "ground_state": {"method": "r²SCAN+rVV10", "program": "our DFT code", "energy_above_hull_meV_per_atom": 38, "magnetic_order": "none"}, "notes_on_the_results": {"notes": ["Part of Y 4d lies far down, among the s bands, which pull its lower mark down to −13.5 eV, and can pull its centre too, which comes out at −3.71 eV, so neither is given as a value.", "Part of Sn 5p lies far down, among the s bands, which pull its lower mark down to −13.8 eV, and can pull its centre too, which comes out at −3.87 eV, so neither is given as a value."]}, "run_times": {"this_property": ["Our DFT code, r²SCAN+rVV10 single point with density of states (14 atoms, 72 k-points, 455-point k-mesh for the density of states): 53 s on 16 vCPUs (Intel Xeon)."]}}